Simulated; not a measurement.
{"material": "amorphous In₆₅Ge₂₂Zn₁₃ oxide", "nominal_atomic_percent": {"Ge": 8.64, "In": 25.54, "O": 60.71, "Zn": 5.11}, "how_its_cells_were_made": "The learned potential PET-MAD-S 1.6 cooled 6 melts of about 102 atoms (starting temperature 3100 to 4000 K) at 69 to 89 K/ps, with its pressure corrected to DFT's, to 45% of their starting temperature, and then to 300 K in a few ps. VASP, in r²SCAN+rVV10 without spin, then relaxed each glass's atoms and volume at 0 K. Springs kept the hot anions from pairing. So fast a quench leaves more disorder than a real glass has, and the composition may really crystallise or unmix.", "cell": "Number 4 of 6. One cell's values scatter about the glass's.", "atoms_in_the_cell": {"Ge": 9, "In": 26, "O": 62, "Zn": 5}, "structure": {"method": "A learned potential's quench, last relaxed in r²SCAN+rVV10 by our DFT code.", "cubic_cell_side_angstrom": 10.917, "positions_angstrom": {"Ge": [[3.64, 7.71, 1.35], [2.22, 10.1, 9.08], [1.48, 5.37, 0.4], [8.52, 0.64, 1.82], [0.84, 1.9, 3.52], [9.6, 7.01, 1.63], [6.01, 4.26, 4.79], [9.62, 6.94, 4.84], [9.63, 7.19, 8.27]], "In": [[5.67, 0.97, 3.62], [9.31, 4.22, 6.44], [9.94, 10.3, 8.05], [6.59, 6.04, 1.74], [1.48, 3.46, 8.47], [3.42, 3.94, 2.58], [6.81, 7.47, 6.27], [2.17, 7.02, 8.36], [5.07, 10.56, 0.39], [1.45, 5.1, 5.26], [3.88, 7.1, 4.64], [5.61, 7.81, 9.31], [4.47, 2.01, 8.85], [8.97, 2.18, 9.75], [8.89, 3.85, 3.01], [7.46, 4.95, 9.32], [1.08, 9.11, 6.14], [6.74, 9.01, 3.32], [6.14, 2.81, 0.95], [1.44, 1.84, 0.28], [4.67, 5.13, 7.36], [4.56, 10.09, 6.41], [9.38, 0.26, 4.77], [8.26, 9.25, 0.09], [7.28, 2.1, 6.67], [2.76, 10.44, 3.33]], "O": [[1.86, 1.13, 2.27], [2.82, 2.69, 9.88], [4.24, 4.12, 4.48], [5.03, 4.57, 1.27], [1.01, 10.73, 7.88], [1.38, 5.33, 9.57], [8.75, 5.47, 1.64], [0.07, 2.53, 9.76], [4.03, 6.41, 8.95], [3.8, 10.85, 9.3], [1.99, 8.49, 9.82], [10.43, 2.55, 2.6], [0.44, 4.21, 6.85], [10.16, 7.63, 3.2], [7.11, 10.45, 1.64], [9.65, 10.7, 2.78], [9.95, 9.65, 6.06], [4.46, 8.56, 0.11], [3.05, 6.2, 0.66], [1.88, 3.16, 4.24], [8.41, 3.39, 8.13], [5.65, 0.93, 7.39], [0.4, 6.31, 1.37], [5.47, 5.97, 5.48], [2.22, 8.64, 1.91], [2.87, 6.15, 6.48], [9.34, 5.95, 9.39], [7.68, 2.09, 2.38], [0.29, 7.84, 7.88], [7.14, 4.27, 6.18], [5.44, 3.96, 9.0], [5.95, 2.43, 5.04], [8.83, 8.71, 8.82], [4.86, 7.26, 2.58], [1.79, 3.84, 1.22], [5.31, 8.65, 4.96], [5.77, 1.37, 10.44], [0.69, 0.57, 4.64], [10.03, 8.33, 0.49], [7.78, 7.85, 1.76], [6.92, 4.63, 3.33], [6.37, 6.3, 10.62], [7.99, 7.66, 4.59], [6.53, 6.36, 7.98], [9.01, 2.24, 5.42], [2.38, 8.79, 4.53], [3.39, 3.24, 7.22], [7.82, 3.51, 10.86], [3.83, 0.55, 4.95], [1.33, 10.78, 10.59], [5.99, 9.01, 7.52], [2.43, 5.93, 3.57], [8.39, 0.71, 8.18], [0.43, 7.11, 5.31], [2.89, 9.11, 7.37], [7.22, 10.73, 4.5], [9.76, 5.13, 4.53], [9.06, 0.48, 0.13], [6.53, 9.58, 10.04], [9.03, 6.58, 6.66], [4.68, 10.24, 2.48], [4.62, 2.13, 2.25]], "Zn": [[3.57, 2.45, 5.44], [6.75, 10.6, 8.46], [4.57, 5.17, 10.4], [0.89, 9.05, 0.44], [1.2, 7.46, 3.26]]}}, "density": {"method": "The volume that VASP's r²SCAN+rVV10 gave after the learned potential's quench.", "known_error": "It was 4% from the measured density (root mean square) in 45 oxide glasses and dense films.", "g_per_cm3": 6.33}, "thermal_conductivity": {"method": "Calculated by the harmonic theory of Allen and Feldman, in r²SCAN+rVV10 without spin, by our plane-wave PAW DFT code. That relaxed the cell's atoms again at its volume, to 0.003 eV/Å, and found its force constants by perturbation theory, at 500 eV and Γ. They were interpolated to 4×4×4 wavevectors, with the long-ranged forces of the Born charges. A mode's diffusivity sums its couplings to the others by the heat flux, and we gave that sum's delta function a Gaussian's standard deviation of 1 meV, which is four spacings of the lower half of the modes. The modes have Bose–Einstein statistics, and the structure is frozen at every temperature. Anharmonicity, the long free paths of sound waves, any electrons' heat and a film's interfaces are left out.", "known_error": "It usually reads low, and it failed its check on films. For about 55 bulk oxide glasses at room temperature, it gave a median 0.8 of the measured value, and 0.65 to 1.1 for eight in ten. About a quarter of those were measured as diffusivities, which we multiplied by our own heat capacities. For 19 oxide and nitride films the median was 0.8 too, but that range was 0.5 to 1.6, and it predicted the changes between one laboratory's films no better than assuming none. In–Zn and In–Ga–Zn oxides read 0.45 to 0.75, and no oxide of Hf or Zr could be checked. Other temperatures are nearly unchecked, and the cold values can be much lower still, as Si₃N₄'s was at 100 K.", "at_300_k_w_per_m_k": 0.778, "along_x_y_and_z_at_300_k_w_per_m_k": [0.765, 0.771, 0.798], "by_temperature_w_per_m_k": {"100 K": 0.446, "150 K": 0.583, "200 K": 0.674, "250 K": 0.736, "300 K": 0.778, "400 K": 0.829, "500 K": 0.856, "600 K": 0.872}}, "dielectric_response": {"method": "Perturbation theory in r²SCAN+rVV10 by our DFT code, on a shifted 2×2×2 mesh, with the ions' part from the harmonic modes at Γ. One soft mode can dominate that part in a cell.", "known_error": "These weren't themselves checked against measurements. In 356 oxide cells both constants were a median 2% above those of a method in VASP, whose static constant erred by about 25% against measured oxides. That one was 1.6 to 1.8 times too high for five of nine films with much La or Zr, and only 0.4 to 0.6 of the four highest measured constants, those of Nb₂O₅, SrTa₂O₆, LaLuO₃ and a bismuth borate.", "electronic_dielectric_constant": 4.19, "static_dielectric_constant": 14.3, "mean_born_charges_e": {"Ge": 3.51, "In": 3.28, "O": -2.06, "Zn": 2.19}}, "run_times": ["r²SCAN+rVV10 relaxation, perturbation theory with a field and Allen–Feldman sums in our DFT code (102 atoms): 746 s on 16 vCPUs (AMD EPYC)."]}